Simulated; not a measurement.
{"formula": "LiB6C", "space_group": "Amm2", "property": "spin–orbit splittings at the band edges", "method": {"name": "r²SCAN with spin–orbit coupling", "program": "dft", "known_error": "In our tests on 11 semiconductors with no atom heavier than tellurium, r²SCAN's split-off energies were typically 5% under the measured ones (in Carrier and Wei, arXiv:cond-mat/0403409), while its gaps are usually too narrow, and its spin splittings have had only one test against measurement (Sakano et al., arXiv:1205.3005)."}, "notes": ["The bands, and so the gap, were made self-consistent with spin–orbit coupling, with no atom moved.", "Coordinates of k are in the reciprocal axes of the conventional cell.", "The remaining notes are on the crystal's structure and ground state.", "The gap in r²SCAN is typically 20 to 30% too narrow, by our tests."], "structure": {"cell": {"a": 4.693, "b": 8.987, "c": 5.635}, "sites": [["Li", "4d", 0, 0.206, 0], ["B", "4c", 0.3171, 0, 0.0634], ["B", "4c", 0.3166, 0, 0.578], ["B", "4e", 0.5, 0.1694, 0.158], ["B", "4e", 0.5, 0.169, 0.4829], ["B", "8f", 0.1937, 0.0978, 0.3214], ["C", "4c", 0.146, 0, 0.8194]], "relaxed_in": "r²SCAN", "starting_structure": "a calculated one from the Materials Project"}, "values": {"r²SCAN_gap_without_the_coupling_eV": 1.51, "r²SCAN_gap_with_the_coupling_eV": 1.51, "valence_top_at": "zone-boundary point k = (0, 1, 0)", "conduction_bottom_at": "Γ", "valence_spin_splitting_meV": 0, "valence_spin_splitting_coefficient_α_eV_Å": "under 0.05", "conduction_spin_splitting_meV": 0, "conduction_spin_splitting_coefficient_α_eV_Å": "under 0.05"}, "ground_state": {"method": "r²SCAN", "program": "dft", "energy_above_hull_meV_per_atom": 0, "magnetic_order": "none"}, "notes_on_the_results": {"notes": ["Without the coupling, neither edge is a threefold level that lies clear of the other bands, so no split-off energy is given.", "Spins at the valence edge: the band's two branches lie within 1 meV of each other. Near the zone-boundary point k = (0, 1, 0) they have no splitting that is linear in k, or one with a coefficient under 0.05 eV Å.", "Spins at the conduction edge: the band's two branches lie within 1 meV of each other. Near Γ they have no splitting that is linear in k, or one with a coefficient under 0.05 eV Å."]}, "run_times": {"this_property": ["r²SCAN+SOC single point with band energies (16 atoms, 72 k-points, with a search for the band edges over many further k-points): 12 s on 16 vCPUs (AMD EPYC)."]}}